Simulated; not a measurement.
{"formula": "CeAgAu", "space_group": "P-6m2", "property": "vacancy", "of": {"defect": "Ag vacancy", "charge": 0}, "method": {"name": "r²SCAN supercell, relaxed in a fixed cell", "program": "dft", "known_error": "In 25 pure metals the vacancy's energy was 0.3 eV from the measured one on average and up to 1.1 eV off; no alloy or metallic compound was checked, and of magnetic compounds only two oxides, whose O vacancies were 0.3 and 0.9 eV too high."}, "notes": ["The values leave out spin–orbit coupling.", "The remaining notes are on the crystal's structure and ground state.", "r²SCAN leaves the 4f electron of trivalent Ce at the Fermi level, which can make an insulator a metal. A partly filled 4f shell has several states in r²SCAN, and a calculation can end in one that is up to 0.1 eV per atom above the lowest.", "r²SCAN can give a metal moments that are too large, or that the real one lacks, and can choose the wrong order."], "structure": {"cell": {"a": 4.771, "c": 3.588}, "sites": [["Ce", "1a", 0, 0, 0], ["Ag", "1d", "1/3", "2/3", 0.5], ["Au", "1f", "2/3", "1/3", 0.5]], "relaxed_in": "r²SCAN", "starting_structure": "a calculated one from the Open Quantum Materials Database"}, "values": {"formation_energy_with_its_atom_put_in_its_element_eV": null, "element_as": null, "change_of_net_moment_muB": null}, "ground_state": {"method": "r²SCAN", "program": "dft", "energy_above_hull_meV_per_atom": 18, "magnetic_order": "ferromagnetic", "kind_of_order_is_decided_in_this_method": false}, "notes_on_the_results": {"notes": ["Its energy isn't settled. Its run on the final, finer k-points didn't finish, which leaves only its energy on the relaxation's. The supercell's run with the atom put back didn't finish, so it isn't known how much the crystal itself gains by distorting. It changes the moments of atoms over 5.5 Å away by up to 2.1 μB, so the supercell has left the crystal's magnetic state. In a supercell of 48 atoms that repeats every 9.5 Å, the calculation gave 1.05 eV for the vacancy on Ag, against fcc Ag (space group Fm-3m). The cell's net moment changed by −5.59 μB. A lone vacancy's energy in this crystal may be very different, so nothing here counts as a value. A learned potential (PET-OMat) gave DFT its first guess.", "The remaining notes are on the crystal's structure and ground state.", "The crystal lies 18 meV per atom above another structure of this formula, one from Alexandria in space group P-62m."]}, "run_times": {"this_property": ["The learned potential PET-OMat, relaxations of a supercell with a vacancy (47 atoms, 2 defect positions): 43 s on 16 vCPUs (AMD EPYC).", "r²SCAN relaxation in a fixed cell, with its SCF unconverged, 3 runs (3×3×3 k-mesh, spin-polarised): from 44 min (48 atoms) to 52 min (47 atoms) on 16 vCPUs (Intel Xeon), summing to 2.5 h.", "r²SCAN relaxation in a fixed cell (47 atoms, 3×3×3 k-mesh, spin-polarised, 3 steps): 2.0 h on 32 vCPUs (Intel Xeon).", "r²SCAN relaxation in a fixed cell, unfinished, 2 runs (3×3×3 k-mesh, spin-polarised): 5.0 h (47 atoms) and 5.0 h (48 atoms) on 32 vCPUs.", "r²SCAN single point, with its SCF unconverged, 2 runs (spin-polarised): 33 min (12 atoms, 576 k-points) and 49 min (47 atoms, 3×3×3 k-mesh) on 16 vCPUs (Intel Xeon).", "r²SCAN single point, 2 runs (spin-polarised): 28 min (12 atoms, 576 k-points) and 65 min (47 atoms, 3×3×3 k-mesh) on 32 vCPUs.", "r²SCAN single point (12 atoms, 108 k-points, spin-polarised): 5.3 min on 16 vCPUs (AMD EPYC).", "r²SCAN single point, unfinished (47 atoms, 144 k-points, spin-polarised): 5.0 h on 16 vCPUs (Intel Xeon).", "Together these used 575 vCPU-hours.", "Its runs, timed or not, include those on the perfect crystal, but not any shared ones behind its element's energy."]}}